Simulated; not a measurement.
{"formula": "La2Rh2Cu", "space_group": "Immm", "property": "electric field gradients and quadrupole couplings", "method": {"name": "r²SCAN", "program": "dft", "known_error": "In our tests on 74 crystals, 83 quadrupole couplings of various elements lay typically 10% from the measured ones, and within 25% four times in five, though small ones can be far off."}, "notes": ["The gradients are for atoms at rest. Vzz is the tensor's principal value of largest size. A coupling is the size of eQVzz/h, for the isotope's tabulated quadrupole moment Q (Stone, IAEA, INDC(NDS)-0833, 2021)."], "caution": "Some of these results are doubtful; see the notes after them.", "values": {"sites": {"La": {"Vzz_1e21_V_per_m2": 7.0, "asymmetry": 0.41, "isotope": "139La", "quadrupole_coupling_size_MHz": 34.9, "highest_NQR_line_MHz": 7.34}, "Rh": {"Vzz_1e21_V_per_m2": 15.4, "asymmetry": 0.4}, "Cu": {"Vzz_1e21_V_per_m2": 7.38, "asymmetry": 0.4, "Vzz_axis": "along c", "isotope": "63Cu", "quadrupole_coupling_size_MHz": 39.3, "highest_NQR_line_MHz": 20.2}}}, "structure": {"cell": {"a": 4.337, "b": 5.856, "c": 8.356}, "sites": [["La", "4i", 0, 0, 0.2995], ["Rh", "4g", 0, 0.2486, 0], ["Cu", "2b", 0, 0.5, 0.5]], "relaxed_in": "r²SCAN", "starting_structure": "a guess, made by putting other elements into a known structure and scaling its cell"}, "ground_state": {"method": "r²SCAN", "program": "dft", "energy_above_hull_meV_per_atom": 52, "magnetic_order": "none"}, "notes_on_the_results": {"notes": ["By Löwdin's projections, Cu's d orbitals hold 9.72 electrons, and dxy + dx²−y² − (dxz + dyz)/2 − dz² is −0.02, with z along the axis of Vzz. These counts move charge from anions to cations, so they compare only between sites with like neighbours, and to about 0.03 electron. A positive imbalance makes Vzz more positive, but uneven p orbitals, which aren't counted, often outweigh it.", "At La and Rh, a coarser mesh of k-points may change the gradient by up to a quarter, or by 0.04 × 10²¹ V/m² where it is small."]}, "run_times": {"this_property": ["r²SCAN single point with electric field gradients (5 atoms, 4,000 k-points): 18 s on 16 vCPUs (AMD EPYC).", "r²SCAN single point with electric field gradients (5 atoms, 1,728 k-points): 37 s on 4 vCPUs (AMD EPYC).", "r²SCAN single point (5 atoms, 864 k-points): 29 s on 4 vCPUs (AMD EPYC).", "Together these used 9.2 vCPU-minutes."]}}